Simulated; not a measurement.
{"formula": "Mg2HgZnSe4", "space_group": "I-42m", "property": "piezoelectric response", "method": {"name": "r²SCAN+rVV10, from the Berry phases and stresses of strained cells, the Born charges and the vibrations at Γ, at 0 K, with the response to a field in r²SCAN", "program": "dft", "known_error": "In our tests of r²SCAN on three crystals like wurtzite, d₃₃ was 2 to 20% from the measured one, and a soft crystal's coefficients, or those whose electrons' and atoms' parts largely cancel, can be much further off."}, "notes": ["The coefficients are the independent ones of one domain, in Voigt's notation, with x along a and y in the plane of a and b. e is for a held strain, and d for a free crystal.", "The values leave out spin–orbit coupling.", "The remaining notes are on the crystal's structure and ground state.", "The gap in r²SCAN+rVV10 is typically 20 to 30% too narrow, by our tests.", "With spin–orbit coupling a gap in r²SCAN+rVV10 is usually too narrow, so it needn't be nearer the real one than the gap without."], "caution": "Some of these results are doubtful; see the notes after them.", "values": {"largest_longitudinal_e_C_per_m2": 0.26, "largest_longitudinal_d_pC_per_N": 4.9, "largest_shear_d_pC_per_N": 9.1, "size_of_hydrostatic_d_pC_per_N": 0.0, "largest_longitudinal_g_mV_m_per_N": 54.4, "largest_thickness_coupling_k2_percent": 0.8, "largest_shear_thickness_coupling_k2_percent": 2.2, "largest_clamped_film_e31f_C_per_m2": 0.25, "largest_harvesting_figure_GPa": 0.7, "e_C_per_m2": {"e14": -0.21, "e36": -0.25}, "d_pC_per_N": {"d14": -8.2, "d36": -9.1}, "elastic_constants_GPa": {"C11": 70.3, "C12": 49.1, "C13": 47.8, "C33": 66.9, "C44": 25.9, "C66": 27.4}}, "structure": {"cell": {"a": 5.936, "c": 11.681}, "sites": [["Mg", "4d", 0, 0.5, 0.25], ["Hg", "2a", 0, 0, 0], ["Zn", "2b", 0, 0, 0.5], ["Se", "8i", 0.2338, 0.2338, 0.3747]], "relaxed_in": "r²SCAN+rVV10", "starting_structure": "a calculated one from the Alexandria database"}, "ground_state": {"method": "r²SCAN+rVV10", "program": "dft", "energy_above_hull_meV_per_atom": 29, "magnetic_order": "none"}, "notes_on_the_results": {"notes": ["The longitudinal e is largest in size along (x, y, z) = (0.58, 0.58, 0.58), at −0.26 C/m². Of that, +0.69 comes from the electrons with the atoms held, and −0.95 from the atoms' shifts.", "A plate's most nearly longitudinal thickness vibration has a coupling k² of up to 0.8%, with the plate's normal along (x, y, z) = (0.57, 0.57, 0.59). Along it, the static permittivity with the cell held is 10.0, and the stiffness against stretching is 90 GPa. A shear thickness vibration's k² is up to 2.2%, with the normal along (x, y, z) = (0.70, 0.00, 0.72). Its motion is along (x, y, z) = (0.00, 1.00, 0.00), with an e of 0.23 C/m² in size and a stiffness at zero field of 26.7 GPa. The static permittivity along that normal is 9.9.", "In a film that its substrate holds in the plane, the transverse coefficient e₃₁,f, which is the charge on its faces for a stretch in the plane, is up to 0.25 C/m² in size, with the film's normal along c. With that normal, e₃₁,f is −0.25 C/m² for a stretch along (x, y, z) = (0.71, 0.71, 0.00), against +0.25 for one across that. Of the −0.25, +0.60 comes from the electrons with the atoms held, and −0.85 from the atoms' shifts. The harvesting figure e₃₁,f²/ε is up to 0.7 GPa, with the normal along c, where the film's relative permittivity is 9.8.", "In size, the largest longitudinal d is 4.9 pC/N, along (x, y, z) = (0.58, 0.58, 0.58). The largest voltage coefficient g of a plate with electrodes on its faces, which is d over the free crystal's permittivity, both along its normal, is 54.4 mV m/N, along (x, y, z) = (0.58, 0.58, 0.58). The largest shear coefficient of any cut is 9.1 pC/N in size, with the field along c, and the shear in the plane normal to the field. The crystal isn't polar, so an equal pressure on all sides gives no polarisation.", "The electrons' and the atoms' parts largely cancel, so e and the figures that follow from it are rough."]}, "run_times": {"this_property": ["r²SCAN+rVV10 finite-difference Γ-point phonons with their ground state (8 atoms, 75 k-points): 41 s on 16 vCPUs (AMD EPYC).", "r²SCAN DFPT permittivity and Born charges with their ground state (8 atoms, 75 k-points, 7×7×7 k-mesh for the density and further k-points of its own for the field's response): 94 s on 4 vCPUs (AMD EPYC).", "r²SCAN+rVV10 single point with Berry-phase polarisation, 5 runs (8 atoms, 6×6×6 k-mesh): 54 s to 1.8 min each on 4 vCPUs (AMD EPYC), summing to 6.0 min.", "Together these used 41 vCPU-minutes."]}}